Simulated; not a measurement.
{"formula": "Tl3Mg2CoF9", "space_group": "P-3m1", "property": "magnetic ordering temperature, exchange couplings and magnons", "method": {"name": "r²SCAN+U (U = 2.3 eV on Co) fit to collinear orders' energies, with a classical Monte Carlo", "program": "The DFT code and UppASD 6.0.2", "known_error": "On oxides and fluorides with a U it was mostly too low, and came within a quarter of the measured ordering temperature for 7 of 9 in our first test but only 1 of 11 in a second, where it gave 0.1 to 2 times the measured one, and it was far too high for a ferromagnetic iodide."}, "notes": ["These values belong to the calculated collinear order, which may well not be the real one, and another order would have others.", "The couplings are from the energies of collinear orders, with the relaxed crystal held. 6 runs were made, in cells of up to 30 atoms. The k-meshes have 24 to 36 points.", "They are fitted to E = −Σ J e·e over pairs of unit vectors, so a positive J favours parallel spins. There are 3 couplings, out to 9.2 Å, which take in those of longer bonds. They have as many terms as there are energies, so nothing tests the fit.", "The model leaves out anisotropy, which can hold a collinear order against a small gain.", "The Curie–Weiss temperature is much rougher than an ordering temperature, and can have the wrong sign where couplings compete.", "A coupling's neighbours are the number of such pairs that an atom of its first site has, on average.", "With the same couplings, quantum spins S would have mean-field and Curie–Weiss temperatures (S + 1)/S times as large as these classical ones.", "With a U the couplings and magnons may still be too strong. Classical spins order too low, which can hide that in the temperature.", "The values leave out spin–orbit coupling.", "The remaining notes are on the crystal's structure and ground state.", "In our tests on five chlorides and bromides, the gap in r²SCAN with a U was up to 1.5 eV too narrow. We have tested no fluoride, whose gap may be several eV too narrow.", "r²SCAN+U can choose the wrong magnetic order, or give one to a crystal that really has none."], "caution": "Some of these results are doubtful; see the notes after them.", "values": {"neel_temperature_K": null, "mean_field_temperature_K": null, "curie_weiss_temperature_K": -1.7, "model_keeps_the_order": false, "magnon_bandwidth_meV": null, "mean_spins_with_what_they_induce_μB": {"Co": 3.0}, "chief_couplings": [{"pair": "Co–Co", "distance_Å": 5.8, "neighbours": 6, "spins": "67% opposed", "J_meV": -0.07}, {"pair": "Co–Co", "distance_Å": 7.1, "neighbours": 2, "spins": "opposed", "J_meV": -0.01}, {"pair": "Co–Co", "distance_Å": 9.16, "neighbours": 12, "spins": "33% opposed", "J_meV": 0.0}]}, "structure": {"cell": {"a": 5.798, "c": 7.095}, "sites": [["Tl", "1a", 0, 0, 0], ["Tl", "2d", "1/3", "2/3", 0.3366], ["Mg", "2d", "1/3", "2/3", 0.8375], ["Co", "1b", 0, 0, 0.5], ["F", "3e", 0.5, 0, 0], ["F", "6i", 0.1693, 0.8307, 0.6694]], "relaxed_in": "r²SCAN+U (U = 2.3 eV on Co)", "starting_structure": "a calculated one from the Alexandria database"}, "ground_state": {"method": "r²SCAN+U", "program": "dft", "energy_above_hull_meV_per_atom": 1, "magnetic_order": "antiferromagnetic", "kind_of_order_is_decided_in_this_method": false}, "notes_on_the_results": {"notes": ["All of one atom's couplings add up to: Co +0.16 meV. In such a sum each counts as positive where it favours this order. In the model, parallel spins lie 0.30 meV per spin above this order, with the structure held.", "Cooled in UppASD, the model ends in a spiral or canted state, 0.04 meV per spin below this order. That gain is 31.5% of the cooled state's energy. In that state the Co–Co pairs at 5.80 Å that are parallel in this order have a mean cosine of −0.50, and the Co–Co pairs at 5.80 Å that are opposed in this order have a mean cosine of −0.50.", "In a classical Monte Carlo (UppASD) the cooled state orders at 0.37 K, against 0.88 K in mean field. Since that state isn't the collinear order that was calculated, neither of its temperatures is given as a value.", "The remaining notes are on the crystal's structure and ground state.", "The magnetic order is undecided, since the lowest states are too close to rank with confidence.", "The gap depends on the order: in r²SCAN+U and on the same k-points, another state, with a net moment of 3.0 μB per formula unit, has a gap that is 0.06 eV narrower."]}, "run_times": {"this_property": ["r²SCAN+U single point, 4 runs (30 atoms, 24 k-points, spin-polarised): 13 to 21 s each on 16 vCPUs (Intel Xeon), summing to 63 s.", "r²SCAN+U single point, 2 runs (30 atoms, 36 k-points, spin-polarised): 31 to 33 s each on 4 vCPUs (Intel Xeon).", "UppASD, classical Heisenberg Monte Carlo temperature scan with the model's ground state (2 spins and 20 couplings per cell, supercells of some thousands of spins): 27 s on 16 vCPUs (Intel Xeon).", "Together these used 28 vCPU-minutes."]}}